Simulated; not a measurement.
{"formula": "Cr5Fe", "space_group": "Cmmm", "property": "optical response and colour of a metal", "method": {"name": "r²SCAN", "program": "dft", "known_error": "In our tests on 21 metals, its reflectance near 633 nm missed the measured one by 4 percentage points in the median, but by 19 to 28 in copper, TiN and AuAl₂, and in an earlier test by 38 in VN."}, "notes": ["The spectrum is that of independent particles, without local fields or spin–orbit coupling. The free electrons' damping isn't calculated, but taken as 0.1 eV. The transitions between bands are smeared by 0.1 eV, and their lifetimes, which would smooth peaks and dips, are left out.", "A reflectance is a flat surface's at normal incidence, and the colour is that of its mirror reflection in daylight. They and ε are means over polarisations. The film is free-standing and has that mean ε, and the sunlight is AM1.5G. The sphere is far smaller than the wavelength, and a value for a range is a mean over photon energy.", "These are the figures of the magnetic order that is given, and can change much with that order. The plasma energy and colour can be far off if the moments are false.", "The lowest plasmon is taken as the first energy at which ε₁ rises through zero with an ε₂ under 2, or under 5 if that zero is sharp. The strongest peak of energy loss can lie far higher. Over 8 eV ε₁ often grazes zero, so the plasmon can be many eV wide, and another zero could have counted. Its energy hasn't been tested against measurement.", "The remaining notes are on the crystal's structure and ground state.", "r²SCAN puts the magnetic metals Cr, Fe and Co too low in energy beside many of their compounds, so one that has been made can seem unstable, most of all where that element is among its competing phases.", "A non-collinear magnetic order, of which none was calculated, may be lower.", "r²SCAN can give a metal moments that are too large, or that the real one lacks, and can choose the wrong order."], "values": {"unscreened_plasma_energy_of_free_electrons_eV": 2.36, "least_unscreened_plasma_energy_over_polarisations_eV": 2.18, "polarisation_of_plasmon_and_onset": "along c", "lowest_plasmon_eV": 15.96, "interband_onset_eV": null, "reflectance_percent": {"450 nm": 55, "550 nm": 57, "633 nm": 57, "650 nm": 57}, "permittivity_at_633_nm": {"ε1": 20, "ε2": 33}, "interband_ε2": {"0.5 eV": 7.6, "0.75 eV": 12, "1 eV": 18, "1.25 eV": 26, "1.5 eV": 27, "2 eV": 34, "3 eV": 27, "5 eV": 11}, "colour_CIELAB": {"L*": 80, "a*": 0, "b*": 1, "C*": 1}, "sunlight_absorbed_by_an_opaque_piece_percent": 45, "daylight_through_a_10_nm_film_percent": 13, "width_of_hyperbolic_range_eV": 0.0, "absorption_of_a_small_sphere_in_water_um2_per_um3": {"400 to 700 nm": 7.3, "700 to 1350 nm": 2.2}, "mean_interband_ε2_from_800_to_2500_nm": 19}, "structure": {"cell": {"a": 4.124, "b": 12.355, "c": 2.946}, "sites": [["Cr", "2a", 0, 0, 0], ["Cr", "4i", 0, 0.335, 0], ["Cr", "4j", 0, 0.1643, 0.5], ["Fe", "2c", 0.5, 0, 0.5]], "relaxed_in": "r²SCAN", "starting_structure": "a calculated one from the Alexandria database"}, "ground_state": {"method": "r²SCAN", "program": "dft", "energy_above_hull_meV_per_atom": 144, "magnetic_order": "ferrimagnetic"}, "notes_on_the_results": {"notes": ["The free electrons' plasma energy is 2.36 eV (2.4 along a, 2.2 along b and 2.5 along c). The plasmon is given for light polarised along c, where the crystal conducts best. That polarisation's ε₁ first rises through zero at 0.42 eV, but with an ε₂ of 21 that is too damped to count as a plasmon. The lowest zero that is sharp, or has little loss, is the plasmon at 15.96 eV.", "Up to 8 eV, the mean ε₂ of the transitions between bands has local peaks of 34 at 2.0 eV and 3.9 at 7.6 eV. For light polarised along c, the ε₂ of the transitions between bands is already over 1 at 0.3 eV, the lowest energy that is looked at, so no onset is given. A clear window, in which it stays under 1 just above the plasmon, is looked for only where the plasmon lies under 5 eV.", "At 633 nm, depending on the polarisation, it reflects 57% along a, 59% along b and 55% along c, a contrast of 4 points.", "The absorption of a small sphere of it in water has no strong, clear peak between 0.5 and 5 eV, but rises to 34 μm² per μm³ by 5 eV. The sphere's plasmon needs ε₁ near −3.5 and a small ε₂."]}, "run_times": {"this_property": ["r²SCAN single point with independent-particle optics (6 atoms, 1,188 k-points, 594-point k-mesh for the optics, 100 bands, k·p interpolation between the k-points, spin-polarised): 2.5 min on 4 vCPUs (Intel Xeon)."]}}